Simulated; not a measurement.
{"formula": "Sr4P2IBr", "space_group": "R-3m", "property": "relaxed structure and formation energy", "method": {"name": "r²SCAN+rVV10", "program": "dft"}, "notes": ["A learned potential took the relaxation's first steps, and DFT finished it. No distortion of lower symmetry was looked for, except any that an order of spins or orbitals brings, so the crystal may be unstable against one.", "The values with spin–orbit coupling rest on a further run, with no atom moved. All the others leave it out.", "The hull is built from a list of measured and predicted phases of these elements, in the same method. Most of those were relaxed by a learned potential and then loosely by DFT, which in a few left the potential's cell as it was.", "A label such as Sr1 counts that element's sites, in the structure's order.", "Our list of phases has no other structure of this formula, so none was compared.", "The gap in r²SCAN+rVV10 is typically 20 to 30% too narrow, by our tests."], "values": {"formation_energy_eV_per_atom": -1.755, "energy_above_hull_meV_per_atom": 1, "cohesive_energy_eV_per_atom": 3.98, "band_gap_eV": 1.8, "gap_is_direct": false, "least_direct_gap_eV": 1.9, "density_g_per_cm3": 3.93, "volume_Å3_per_atom": 32.71, "magnetic_order": "none", "formation_energy_with_spin_orbit_eV_per_atom": -1.751, "band_gap_with_spin_orbit_eV": 1.77, "least_direct_gap_with_spin_orbit_eV": 1.89, "dimensions_of_bonding": 3, "is_polar": false, "nearest_neighbours_Å": {"Sr–P": 3.0, "Sr–Br": 3.34, "Sr–I": 3.51}, "neighbours": {"Sr1": "3 P at 3.00 Å and 3 Br at 3.34 Å [SrP₃Br₃ octahedron, angles 84 to 96°]", "Sr2": "3 P at 3.00 Å and 3 I at 3.51 Å [SrP₃I₃ octahedron, angles 79 to 96°]", "P": "6 Sr at 3.00 Å", "I": "6 Sr at 3.51 Å", "Br": "6 Sr at 3.34 Å"}, "lowest_mixture_of_other_formulas": [{"formula": "Sr2PBr", "space_group": "R-3m", "share_of_atoms": 0.5, "formation_energy_eV_per_atom": -1.83, "structure_is_from": "Alexandria"}, {"formula": "Sr2PI", "space_group": "R-3m", "share_of_atoms": 0.5, "formation_energy_eV_per_atom": -1.682, "structure_is_by_analogy": true}], "energy_above_that_mixture_meV_per_atom": 1}, "structure": {"cell": {"a": 4.477, "c": 45.223}, "sites": [["Sr", "6c", 0, 0, 0.12], ["Sr", "6c", 0, 0, 0.3858], ["P", "6c", 0, 0, 0.2471], ["I", "3a", 0, 0, 0], ["Br", "3b", 0, 0, 0.5]], "relaxed_in": "r²SCAN+rVV10", "before_relaxation": {"source": "a calculated one, made by putting other elements into a structure from the Materials Project or the Crystallography Open Database and relaxing it with the learned potential PET-OMat", "space_group": "R-3m", "cell": {"a": 4.508, "c": 46.138}, "sites": [["Sr", "6c", 0, 0, 0.1193], ["Sr", "6c", 0, 0, 0.3861], ["P", "6c", 0, 0, 0.2474], ["I", "3a", 0, 0, 0], ["Br", "3b", 0, 0, 0.5]]}}, "notes_on_the_results": {"notes": ["Through its 3 P and 3 Br, Sr1 shares edges with 12 Sr, and corners with 6 Sr (Sr–P/Br–Sr 180°). Through its 3 P and 3 I, Sr2 shares edges with 12 Sr, and corners with 6 Sr (Sr–P/I–Sr 180°).", "The formation energy is relative to fcc Sr (ferromagnetic in r²SCAN+rVV10, unlike the real metal; the moments lower that metal by about 8 meV per Sr atom), black P (measured enthalpies usually start from red P or else from white P, which lies higher), solid I₂ and solid Br₂.", "No moments survive from a start with parallel spins.", "The band gap is indirect, from Γ to the zone-boundary point k = (0, 0.5, 1). The least direct gap lies at the zone-boundary point k = (0, 0.5, 1). Here k is in the reciprocal axes of the conventional cell."], "on_the_method": {"known_error": "On compounds with a large volume per atom in our tests, it missed measured formation enthalpies by 0.06 eV per atom and volumes by 1.7% on average. Its competing phases and elements may have used any of our builds. Put on one zero, their energies agreed within 0.13 meV per atom in nine of ten, but about one magnetic run in fifty ended in another state."}}, "run_times": {"relaxation_and_ground_state": ["The learned potential PET-MAD, first guess at the structure, which DFT may not use (8 atoms): 11 s on 4 vCPUs (AMD EPYC).", "r²SCAN+rVV10 single point, 3 runs (8 atoms): from 5 s (25 k-points) to 11 s (169 k-points) on 4 vCPUs (Intel Xeon), summing to 25 s.", "r²SCAN+rVV10 relaxation (8 atoms, 49 k-points, 5 steps): 10 s on 4 vCPUs (Intel Xeon).", "r²SCAN+rVV10 single point with band energies, 2 runs (8 atoms, 49 k-points): 8 s (bands at 9 k-points) and 12 s (bands at 42 k-points) on 4 vCPUs (Intel Xeon).", "r²SCAN+rVV10+SOC single point with band energies (8 atoms, 25 k-points, bands at 8 k-points): 8 s on 16 vCPUs (Intel Xeon).", "Together these used 6.5 vCPU-minutes."]}}